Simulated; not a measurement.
{"formula": "K3Mo4O13F·3H2O", "space_group": "P-1", "property": "relaxed structure and formation energy", "method": {"name": "r²SCAN", "program": "dft", "known_error": "On oxides and halides in our tests, it missed measured formation enthalpies by 0.07 eV per atom and volumes by 1% on average. Its competing phases and elements may have used any of our builds. Put on one zero, their energies agreed within 0.13 meV per atom in nine of ten, but about one magnetic run in fifty ended in another state."}, "notes": ["The hull is built from a list of measured and predicted phases of these elements, in the same method. Most of those were relaxed by a learned potential and then loosely by DFT, which in a few left the potential's cell as it was.", "In our tests the cohesive energies of 22 transition metals missed by 0.4 eV per atom on average, and a compound carries its elements' errors in proportion.", "The formation energy leaves out zero-point energy, which matters with so much hydrogen.", "A label such as K1 counts that element's sites, in the structure's order.", "In a wide-gap oxide of Ti, V, Nb, Ta, Mo or W, the gap in r²SCAN is typically 0 to 15% below the measured edge of absorption, by our tests."], "caution": "Some of these results are doubtful; see the notes after them.", "structure": {"cell": {"a": 8.01, "b": 10.528, "c": 10.369, "alpha": 107.65, "beta": 95.2, "gamma": 106.47}, "sites": [["K", "2i", 0.0849, 0.484, 0.325], ["K", "2i", 0.1764, 0.8693, 0.0498], ["K", "2i", 0.3187, 0.8736, 0.6329], ["Mo", "2i", 0.159, 0.2436, 0.6562], ["Mo", "2i", 0.2732, 0.4767, 0.986], ["Mo", "2i", 0.3984, 0.2084, -0.015], ["Mo", "2i", 0.4153, 0.5654, 0.7066], ["O", "2i", -0.03, 0.7387, 0.4759], ["O", "2i", -0.0156, 0.187, 0.2333], ["O", "2i", 0.0892, 0.4052, 0.0444], ["O", "2i", 0.1955, 0.0865, 0.5877], ["O", "2i", 0.1932, 0.4614, 0.8046], ["O", "2i", 0.2114, 0.1366, 0.0438], ["O", "2i", 0.257, 0.5763, 0.5903], ["O", "2i", 0.2953, 0.2766, 0.8608], ["O", "2i", 0.3182, 0.0904, 0.326], ["O", "2i", 0.3369, 0.6599, 0.0711], ["O", "2i", 0.3796, 0.3651, 0.6427], ["O", "2i", 0.3847, 0.3799, 0.3421], ["O", "2i", 0.3468, 0.7431, 0.3694], ["O", "2i", 0.4281, 0.7357, 0.8494], ["O", "2i", 0.4478, 0.0672, 0.8829], ["O", "2i", 0.453, 0.4388, 0.0937], ["H", "2i", 0.0288, 0.1988, 0.3279], ["H", "2i", 0.078, 0.1695, 0.1839], ["H", "2i", 0.3221, 0.7482, 0.2785], ["H", "2i", 0.2615, 0.0665, 0.398], ["H", "2i", 0.3299, 0.1889, 0.3437], ["H", "2i", 0.4489, 0.7097, 0.367], ["F", "2i", 0.0385, 0.8079, 0.256]], "relaxed_in": "r²SCAN", "before_relaxation": {"source": "a calculated one from the Materials Project", "space_group": "P-1", "cell": {"a": 8.124, "b": 10.604, "c": 10.719, "alpha": 103.99, "beta": 96.6, "gamma": 106.43}, "sites": [["K", "2i", 0.084, 0.4731, 0.321], ["K", "2i", 0.1809, 0.8576, 0.0302], ["K", "2i", 0.3194, 0.8968, 0.6687], ["Mo", "2i", 0.1431, 0.2461, 0.6774], ["Mo", "2i", 0.2746, 0.4793, 0.9887], ["Mo", "2i", 0.3947, 0.2125, 0.0032], ["Mo", "2i", 0.4056, 0.5614, 0.7066], ["O", "2i", 0.0024, 0.7391, 0.4497], ["O", "2i", 0.0039, 0.1937, 0.2542], ["O", "2i", 0.0942, 0.4124, 0.0539], ["O", "2i", 0.175, 0.0889, 0.6183], ["O", "2i", 0.1882, 0.4639, 0.8095], ["O", "2i", 0.2082, 0.1401, 0.0634], ["O", "2i", 0.251, 0.5806, 0.5893], ["O", "2i", 0.2904, 0.2808, 0.8762], ["O", "2i", 0.3271, 0.0822, 0.3349], ["O", "2i", 0.3417, 0.6603, 0.0596], ["O", "2i", 0.3615, 0.3609, 0.6509], ["O", "2i", 0.3963, 0.3939, 0.3454], ["O", "2i", 0.4035, 0.8052, 0.4042], ["O", "2i", 0.4278, 0.7341, 0.837], ["O", "2i", 0.4366, 0.0702, 0.908], ["O", "2i", 0.4565, 0.4402, 0.0967], ["H", "2i", 0.0483, 0.1851, 0.3392], ["H", "2i", 0.089, 0.1735, 0.1999], ["H", "2i", 0.2988, 0.7395, 0.4145], ["H", "2i", 0.3123, 0.0254, 0.3942], ["H", "2i", 0.3701, 0.1765, 0.3924], ["H", "2i", 0.4786, 0.7502, 0.3747], ["F", "2i", 0.0443, 0.8026, 0.2261]]}}, "values": {"formation_energy_eV_per_atom": -1.902, "energy_above_hull_meV_per_atom": 3, "cohesive_energy_eV_per_atom": 4.75, "band_gap_eV": 3.65, "gap_is_direct": true, "least_direct_gap_eV": 3.65, "density_g_per_cm3": 3.31, "volume_Å3_per_atom": 13.07, "magnetic_order": "none", "dimensions_of_bonding": 3, "is_polar": false, "nearest_neighbours_Å": {"O–H": 0.97, "Mo–O": 1.71, "Mo–F": 1.92, "K–F": 2.66, "K–O": 2.66}, "neighbours": {"K1 and K3": "8 O at 2.66 to 3.20 Å [more O from 3.53 Å]", "K2": "1 F at 2.66 Å and 8 O at 2.77 to 3.31 Å [1 more O at 3.52 Å]", "Mo1": "5 O (3 at 1.71 to 1.91 and 2 at 2.18 to 2.26 Å) and 1 F at 1.92 Å [MoO₅F octahedron, uneven bonds, angles 69 to 106°]", "Mo2, Mo3 and Mo4": "6 O (4 at 1.71 to 1.94 and 2 at 2.18 to 2.44 Å) [MoO₆ octahedron, uneven bonds, angles 71 to 107°]", "O1, O3 and O15": "1 Mo at 1.71 to 1.73 Å and 2 K at 2.66 to 3.10 Å", "O2": "2 H at 0.97 Å (105° apart) and 3 K (1 at 2.82 and 2 at 2.91 Å)", "O4 and O12": "1 Mo at 1.71 to 1.72 Å and 1 K at 2.83 to 2.92 Å", "O5": "3 Mo (1 at 1.88, 1 at 2.26 and 1 at 2.30 Å) and 1 K at 2.78 Å", "O6": "1 Mo at 1.73 Å and 2 K at 2.77 and 3.15 Å", "O7": "1 Mo at 1.72 Å and 3 K (1 at 2.71 and 2 at 2.91 Å)", "O8": "3 Mo (1 at 1.89 and 2 at 2.18 Å)", "O9 and O13": "2 H at 0.97 to 0.98 Å (103 to 105° apart) and 2 K at 2.72 to 2.96 Å (K–O–K 97 to 103°)", "O10": "2 Mo at 1.76 and 2.41 Å (114° apart) and 1 K at 2.90 Å", "O11": "1 H at 1.76 Å (bonded to another atom) and 2 Mo at 1.91 and 1.93 Å (Mo–O–Mo 117°)", "O14": "2 Mo at 1.92 and 1.93 Å (116° apart) and 2 K at 3.20 and 3.31 Å", "O16": "4 Mo (1 at 1.94 and 3 at 2.23 to 2.44 Å)", "H1, H2, H5 and H6": "1 O at 0.97 to 0.98 Å, facing 1 O at 1.76 to 1.94 Å (O–H···O 153 to 175°)", "H3 and H4": "1 O at 0.97 Å, facing 1 O at 2.05 to 2.10 Å (O–H···O 144 to 160°)", "F": "1 Mo at 1.92 Å and 1 K at 2.66 Å"}, "shortest_distances_of_other_pairs_Å": {"Mo–Mo": 3.25, "K–Mo": 3.74, "K–K": 3.94}, "lowest_mixture_of_other_formulas": [{"formula": "K2Mo4O13", "space_group": "Pbca", "share_of_atoms": 0.396, "formation_energy_eV_per_atom": -2.191, "structure_is_from": "the Materials Project"}, {"formula": "H2O", "space_group": "Cmc2_1", "share_of_atoms": 0.3, "formation_energy_eV_per_atom": -1.045, "structure_is_from": "the Materials Project"}, {"formula": "K2Mo2O7", "space_group": "P-1", "share_of_atoms": 0.229, "formation_energy_eV_per_atom": -2.25, "structure_is_from": "the Materials Project"}, {"formula": "K2MoO2F4", "space_group": "Ama2", "share_of_atoms": 0.075, "formation_energy_eV_per_atom": -2.785, "structure_is_by_analogy": true}], "energy_above_that_mixture_meV_per_atom": 3}, "notes_on_the_results": {"notes": ["DFT reaches this structure both by itself and after a learned potential has taken the relaxation's first steps. No distortion of lower symmetry was looked for, except any that an order of spins or orbitals brings, so the crystal may be unstable against one.", "The crystal's relaxation moved far from the starting structure.", "Through its 5 O and 1 F, Mo1 shares edges with 2 Mo, and a corner with 1 Mo (Mo–O–Mo 150°). Through its 6 O, Mo2 shares edges with 5 Mo, and a corner with 1 Mo (Mo–O–Mo 152°). Through their 6 O, Mo3 and Mo4 each share edges with 3 Mo, and a corner with 1 Mo (Mo–O–Mo 150 to 152°). That count leaves out K.", "The formation energy is relative to bcc K, bcc Mo, O₂ molecules, H₂ molecules and F₂ molecules.", "No moments survive from a start with parallel spins.", "The band gap is direct, at the zone-boundary point k = (0.5, 0, −0.5). The valence bands are as high at the zone-boundary point k = (0.5, −0.5, 0.5), to within 0.01 eV. Here k is in the reciprocal axes of the conventional cell."]}, "run_times": {"relaxation_and_ground_state": ["The learned potential PET-MAD, first guess at the structure, which DFT may not use (60 atoms): 67 s on 4 vCPUs (AMD EPYC).", "r²SCAN single point, 3 runs (60 atoms): from 19 s (12 k-points, spin-polarised) to 27 s (48 k-points) on 16 vCPUs (AMD EPYC), summing to 66 s.", "r²SCAN relaxation, 3 runs (60 atoms, 12 k-points): from 13 s (2 steps) to 61 s (17 steps) on 16 vCPUs (AMD EPYC), summing to 1.7 min.", "r²SCAN single point with band energies, 2 runs (60 atoms, 12 k-points): 32 s (bands at 69 k-points) and 36 s (bands at 66 k-points) on 16 vCPUs (AMD EPYC).", "Together these used 67 vCPU-minutes."]}}